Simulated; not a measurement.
{"material": "amorphous Zn₅₇Ga₃₂Hf₁₁ oxide", "family": "amorphous oxide semiconductors", "design": {"base": "Zn", "second": "Ga", "second_percent": 32, "third": "Hf", "third_percent": 11, "fourth": null, "fourth_percent": 0}, "nominal_atomic_percent": {"Ga": 14.1, "Hf": 4.85, "O": 55.95, "Zn": 25.11}, "method": "One cell of this glass, which learned potentials quenched from the melt and DFT then relaxed. One cell's values scatter about the glass's. Springs kept the hot anions from pairing. So fast a quench leaves more disorder than a real glass has, and the composition may really crystallise or unmix. VASP then calculated the cells in r²SCAN+rVV10 at one k-point, without spin. A cell counts as relaxed if no force is over 0.15 eV/Å. A learned potential proposes how the ions follow a strain or a field, and directions in which it slides are pinned. That can leave one cell's modulus a fifth too high. The moduli are Voigt's averages, an upper bound. Neighbours are counted within 1.32 times the cation's usual distance to its three nearest anions, and their means are over the cations. The mean bond length averages each kind of bond's median. The formation energy is from the elements' crystals and molecules, whose runs had their own cutoff and k-meshes, with no correction. The electrons' responses are plain r²SCAN's. ε∞ is from our DFT code, by perturbation theory on a 3×3×3 mesh, with the cells as VASP had relaxed them. The ions' part of κ is VASP's, with Born charges from a finite field at one k-point. The spectrum is VASP's, of independent electrons on a 3×3×3 mesh, with the empty bands raised by HSE06's shift. Tauc's line is fitted where α is 30,000 to 200,000 per cm, and no gap is given where it ends well below the cells' lowest transitions. The index is at 633 nm, from our DFT code's ε∞, with that spectrum's dispersion.", "check_against_measurements": {"summary": "Against measurements on dense films and bulk glasses of oxides and oxynitrides, this method's mean error, and its root-mean-square error in a change, were: density 1% low and 5% (45 cases); Young's modulus 18% low and 21% (29 cases); index 1% high and 3% (34 cases); dielectric constant κ 3% low and 37% (76 cases); Tauc gap 13% low and 23% (31 cases, and 1 with no value). Over amorphous materials of all sorts, they were 1% high and 2% for 50 bond lengths, and 1% high and 13% for 53 coordination numbers. No formation energy or thermal conductivity was compared. Those cases had ε∞ from VASP's finite field at one k-point, so the index and κ with our DFT code's ε∞ haven't been compared with measurements.", "properties": {"density": {"bar": "met", "least_change_taken_as_resolved": "12%"}, "Young's modulus": {"bar": "missed, with an error in a change of 21% (23% among films), against a bar of 11% and 64% for predicting no change", "least_change_taken_as_resolved": "26%"}, "refractive index": {"bar": "missed, with an error in a change of 4.1% among films, against a bar of 3.5% and 19% for predicting no change", "least_change_taken_as_resolved": "7%"}, "dielectric constant κ": {"bar": "missed, with an error in a change of 37% (45% among films), against a bar of 15% and 90% for predicting no change", "least_change_taken_as_resolved": "57%"}, "mean bond length": {"bar": "missed, with an error in a change of 2.7% among films, against a bar of 2% and 22% for predicting no change", "least_change_taken_as_resolved": "4%"}, "mean coordination number": {"bar": "missed, with an error in a change of 13% (15% among films), against a bar of 10% and 69% for predicting no change", "least_change_taken_as_resolved": "17%"}}}, "atoms_in_the_cell": {"Ga": 14, "Hf": 5, "O": 56, "Zn": 25}, "density_g_per_cm3": 6.233, "youngs_modulus_gpa": 107.601, "mean_coordination": 4.659, "mean_bond_length_angstrom": 1.98, "formation_energy_ev_per_atom": -2.04, "static_dielectric_constant": 14.27, "refractive_index": 2.03, "bulk_modulus_gpa": 105.392, "shear_modulus_gpa": 40.457, "electronic_dielectric_constant": 3.984, "hse06_gap_between_levels_at_gamma_ev": 3.278, "failures": [], "structure_from_the_learned_potential": {"cubic_cell_side_angstrom": 10.56, "positions_angstrom": {"Ga": [[3.363, 2.211, 0.838], [8.043, 0.178, 1.598], [8.506, 8.043, 8.037], [3.847, 5.155, 0.581], [10.529, 10.142, 3.285], [0.5, 6.525, 7.911], [4.793, 3.958, 5.663], [2.644, 8.977, 4.742], [1.088, 10.434, 0.24], [5.508, 1.708, 3.435], [6.296, 2.893, 0.624], [9.335, 5.151, 1.585], [2.264, 6.189, 5.348], [7.335, 2.021, 6.296]], "Hf": [[5.541, 7.125, 5.255], [9.95, 7.478, 5.268], [8.801, 3.76, 8.835], [7.327, 9.701, 4.904], [1.884, 9.097, 7.878]], "O": [[7.131, 4.026, 9.956], [3.867, 9.743, 3.64], [2.818, 2.215, 7.578], [5.758, 9.028, 6.074], [8.225, 1.995, 8.008], [3.711, 7.248, 4.669], [1.794, 5.173, 3.803], [9.567, 6.822, 9.03], [7.682, 5.875, 1.876], [2.991, 9.987, 6.334], [1.947, 2.143, 2.218], [9.461, 0.948, 2.571], [2.399, 7.374, 6.947], [1.231, 7.761, 4.342], [0.471, 5.741, 6.203], [1.316, 10.507, 4.457], [9.226, 8.947, 3.93], [6.577, 8.004, 3.702], [6.056, 0.991, 5.171], [1.107, 2.87, 5.206], [4.249, 2.88, 4.291], [4.45, 1.189, 2.024], [6.839, 10.544, 3.013], [1.134, 9.721, 1.917], [8.128, 7.971, 6.17], [2.714, 0.7, 10.356], [0.02, 8.27, 7.109], [8.483, 8.959, 1.115], [5.483, 0.33, 8.247], [5.336, 6.472, 7.129], [0.113, 1.375, 10.391], [3.104, 6.685, 1.333], [8.523, 9.742, 8.738], [7.369, 1.266, 0.317], [8.459, 0.404, 5.916], [3.686, 8.833, 8.904], [0.826, 0.341, 7.621], [9.903, 3.762, 2.694], [6.883, 7.595, 8.932], [1.783, 5.959, 9.05], [9.824, 4.209, 0.075], [10.362, 6.719, 1.664], [4.619, 5.984, 9.677], [5.276, 9.063, 0.606], [6.851, 2.787, 2.592], [9.093, 5.908, 4.437], [3.263, 4.823, 6.329], [2.626, 3.817, 0.215], [6.032, 5.156, 4.743], [8.314, 3.146, 5.231], [0.279, 3.522, 8.28], [8.028, 5.049, 7.576], [5.808, 3.1, 6.928], [0.973, 8.935, 9.747], [4.862, 2.203, 10.171], [5.062, 4.181, 1.515]], "Zn": [[6.4, 5.608, 8.781], [0.129, 2.439, 1.445], [8.584, 2.51, 3.471], [5.352, 8.381, 7.97], [9.515, 0.331, 7.546], [1.661, 3.721, 6.884], [4.745, 0.185, 6.404], [3.525, 6.035, 8.019], [1.582, 6.64, 2.492], [10.532, 4.374, 4.508], [4.512, 10.542, 9.982], [4.61, 2.304, 8.273], [3.807, 7.786, 10.525], [7.017, 8.455, 0.02], [7.227, 0.59, 9.076], [1.374, 1.826, 8.883], [7.886, 4.977, 5.68], [1.663, 1.149, 5.996], [6.363, 4.795, 2.801], [10.226, 7.801, 0.075], [1.051, 4.449, 9.934], [2.649, 0.394, 2.783], [8.243, 7.572, 2.625], [2.412, 3.292, 3.733], [5.296, 9.289, 2.508]]}}, "structure_relaxed_by_dft": {"cubic_cell_side_angstrom": 10.543, "positions_angstrom": {"Ga": [[3.354, 2.21, 0.834], [8.044, 0.166, 1.589], [8.492, 8.02, 8.024], [3.829, 5.154, 0.588], [10.522, 10.119, 3.291], [0.491, 6.501, 7.906], [4.782, 3.952, 5.653], [2.655, 8.964, 4.739], [1.079, 10.405, 0.238], [5.503, 1.696, 3.426], [6.291, 2.891, 0.621], [9.296, 5.138, 1.582], [2.257, 6.182, 5.335], [7.341, 2.021, 6.29]], "Hf": [[5.547, 7.114, 5.244], [9.928, 7.463, 5.265], [8.796, 3.774, 8.807], [7.324, 9.692, 4.895], [1.878, 9.081, 7.872]], "O": [[7.118, 4.03, 9.927], [3.884, 9.742, 3.646], [2.822, 2.21, 7.555], [5.749, 9.018, 6.055], [8.226, 1.999, 8.005], [3.71, 7.242, 4.664], [1.786, 5.168, 3.79], [9.54, 6.785, 9.037], [7.632, 5.869, 1.829], [2.994, 9.962, 6.341], [1.936, 2.134, 2.209], [9.463, 0.945, 2.563], [2.368, 7.354, 6.936], [1.219, 7.756, 4.334], [0.439, 5.721, 6.184], [1.335, 10.496, 4.454], [9.213, 8.939, 3.943], [6.581, 7.989, 3.691], [6.061, 0.994, 5.167], [1.1, 2.865, 5.198], [4.233, 2.859, 4.287], [4.445, 1.176, 2.006], [6.84, 10.534, 3.012], [1.148, 9.686, 1.919], [8.093, 7.935, 6.151], [2.699, 0.703, 10.325], [10.54, 8.253, 7.109], [8.49, 8.924, 1.115], [5.486, 0.322, 8.227], [5.329, 6.458, 7.116], [0.09, 1.36, 10.368], [3.097, 6.69, 1.351], [8.516, 9.719, 8.743], [7.36, 1.265, 0.319], [8.464, 0.401, 5.91], [3.676, 8.831, 8.893], [0.837, 0.336, 7.619], [9.879, 3.753, 2.691], [6.863, 7.583, 8.916], [1.792, 5.947, 9.04], [9.796, 4.183, 0.08], [10.316, 6.717, 1.679], [4.61, 5.978, 9.668], [5.276, 9.048, 0.601], [6.843, 2.789, 2.584], [9.065, 5.922, 4.38], [3.251, 4.82, 6.322], [2.616, 3.809, 0.199], [6.017, 5.146, 4.725], [8.318, 3.149, 5.215], [0.28, 3.52, 8.269], [8.038, 5.063, 7.54], [5.813, 3.108, 6.921], [0.966, 8.899, 9.731], [4.859, 2.19, 10.145], [5.028, 4.155, 1.521]], "Zn": [[6.39, 5.599, 8.763], [0.118, 2.432, 1.436], [8.573, 2.486, 3.463], [5.353, 8.403, 7.951], [9.506, 0.335, 7.55], [1.653, 3.72, 6.876], [4.733, 0.199, 6.387], [3.526, 6.038, 8.007], [1.561, 6.663, 2.493], [10.505, 4.363, 4.497], [4.511, 10.536, 9.968], [4.614, 2.311, 8.254], [3.804, 7.777, 10.509], [7.01, 8.407, 0.035], [7.224, 0.589, 9.065], [1.378, 1.821, 8.88], [7.876, 4.981, 5.645], [1.667, 1.153, 5.99], [6.34, 4.792, 2.791], [10.167, 7.806, 0.087], [1.036, 4.459, 9.936], [2.657, 0.393, 2.778], [8.257, 7.527, 2.641], [2.399, 3.288, 3.718], [5.302, 9.263, 2.506]]}}, "run_times": ["r²SCAN response to a field in our DFT code, 4 runs (100 atoms): 32 to 36 s each on one H100."]}